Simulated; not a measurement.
{"formula": "La3CuSiSe7", "space_group": "P6_3", "property": "point defect", "of": {"defect": "Cr on Cu's site"}, "method": {"name": "DD-RSH-CAM supercell at one k-point, with the atoms held where r²SCAN+rVV10 left them after a search in PBEsol, and corrected for its size", "program": "Our DFT code for the hybrid's energies, with VASP 6.6.1 for the search and the defect's orbitals, our DFT code for the band gap and the permittivities, and pydefect 0.10.1 for the correction", "known_error": "Only four levels of V to Ni in semiconductors were checked, which were 0.5 eV from measured ones on average and up to 1.2. Those checks against measurement, and any on this hybrid's levels in the notes, took its energies from VASP, and weren't repeated with our DFT code's, which are used here."}, "notes": ["Charges from +3 to −1 were calculated, in a supercell of 48 atoms whose images lie 10.7 Å apart. There, at one mean-value k-point, away from Γ, VASP relaxed 29 defect structures with PBEsol, and then, with r²SCAN+rVV10, the best at each charge that the defect held. A relaxation stops, often at its first step in the second functional, once it is predicted to gain under 4 meV more in the first or 8 meV in the second, and that gain is counted. One that runs out of steps may have up to 50 meV left. The size correction (after Kumagai and Oba) uses a static permittivity of 14.6 to 15.7 by axis.", "Only the nearest neighbours are listed, so longer bonds may be left out.", "The remaining notes are on the crystal's structure and ground state.", "r²SCAN+rVV10 puts Cu's and Ag's filled d levels too high, so such a compound's gap is typically 0.6 to 1.1 eV too narrow, and can close."], "caution": "Some of these results are doubtful; see the notes after them.", "values": {"host_band_gap_eV": 2.48, "stable_charges": [2, 1, 0], "transition_levels": [{"charges": "+2/+1", "above_valence_band_eV": 0.72, "below_conduction_band_eV": 1.75}, {"charges": "+1/0", "above_valence_band_eV": 1.91, "below_conduction_band_eV": 0.57}]}, "structure": {"cell": {"a": 10.713, "c": 6.099}, "sites": [["La", "6c", 0.1281, 0.3565, 0], ["Cu", "2a", 0, 0, 0.4748], ["Si", "2b", "1/3", "2/3", 0.5874], ["Se", "2b", "1/3", "2/3", 0.2191], ["Se", "6c", 0.0899, 0.2516, 0.4855], ["Se", "6c", 0.1079, 0.5837, 0.7292]], "relaxed_in": "r²SCAN+rVV10", "starting_structure": "a calculated one from the Materials Project"}, "ground_state": {"method": "r²SCAN+rVV10", "program": "our DFT code", "energy_above_hull_meV_per_atom": 0, "magnetic_order": "none"}, "notes_on_the_results": {"notes": ["VASP then ran DD-RSH-CAM on four of the defect's structures and on the perfect cell, with the atoms held. Those are the states that were stable in r²SCAN or might become so, with any other spin that lay lowest in PBEsol but that neither of the two could hold, and the hybrid hasn't tested any other charge. The valence-band top is the perfect cell's highest level, moved by r²SCAN's step from its k-point to the true top, and the gap of 2.5 eV is DD-RSH-CAM's by our DFT code. DD-RSH-CAM's share of exact exchange falls from 100% at short range to 13% at long range, which is the inverse of the crystal's electronic permittivity, and is half way between at 0.4 Å. In our tests DD-RSH-CAM gives Cu₂O its measured gap, but makes those of CuCl, CuBr and CuI 0.5 to 0.8 eV too wide. Our DFT code then ran each of VASP's DD-RSH-CAM supercells again, with its own PAW files, starting from VASP's spins, and sought no other spin. The hybrid's energies and forces, the potentials for its size corrections and the perfect cell's levels are all our DFT code's. VASP's runs give only the shapes and heights of the defect's orbitals, which decide whether a state counts, and the atoms' shares of the spin.", "As the Fermi level rises through the gap, the defect's charge goes from +2 to +1, then 0. (+2/+1) lies 0.72 eV above the valence-band top and 1.75 eV below the conduction-band bottom. (+1/0) lies 1.91 eV above the valence-band top and 0.57 eV below the conduction-band bottom. No negative state was found to be stable in the gap.", "Counting from the valence-band top, the study from r²SCAN+rVV10's energies, in HSE06's gap of 2.3 eV, has (+2/+1) at 0.96 eV; (+1/0) at 1.36 eV. That puts (+2/+1) 1.31 eV and (+1/0) 0.92 eV below HSE06's conduction-band bottom.", "At a charge of +2, with three unpaired electrons and 89% of the atoms' spin on one Cr, it has 6 Se at 2.56 to 2.77 Å and 1 Cu at 2.62 Å, where Cu had 3 Se at 2.37 Å, and lies 1.4 Å off the site, and one Cu atom has moved 0.9 Å away from the defect's site. At a charge of +1, with four unpaired electrons and 96% of the atoms' spin on one Cr, it has 5 Se at 2.58 to 2.86 Å and 1 Cu at 2.59 Å, where Cu had 3 Se at 2.37 Å, and lies 1.2 Å off the site. At a charge of 0, with five unpaired electrons and 93% of the atoms' spin on one Cr, it has 3 Se at 2.53 Å and 1 Cu at 2.75 Å, where Cu had 3 Se at 2.37 Å, and lies 0.5 Å off the site.", "In DD-RSH-CAM some of the charge is in a band at a charge of −1, so that state is left out.", "Where Cr has a partly filled d or f shell, its levels are less sure, since its structures and spins come from semilocal functionals, and a hybrid too can misplace such a shell. Much of the conduction-band bottom lies on La, whose 4f levels r²SCAN+rVV10 misplaces, so the defect's levels are less sure than usual."]}, "run_times": {"this_property": ["Our DFT code, r²SCAN DFPT permittivity and Born charges with their ground state (24 atoms, 45 k-points, further k-points of its own for the field's response): 1.7 min on 16 vCPUs (AMD EPYC).", "Our DFT code, RPA@r²SCAN dielectric matrix at one q-point with its ground state (24 atoms, 2 k-points, 2,529 empty bands, 100 eV screening cutoff): 1.8 min on 16 vCPUs (AMD EPYC).", "Our DFT code, DD-RSH-CAM single point (24 atoms, 36 k-points): 6.8 min on 32 vCPUs (Intel Xeon).", "Our DFT code, DD-RSH-CAM's screened stand-in single point with band energies (24 atoms, 36 k-points, bands at 3 k-points): 7.5 min on 32 vCPUs (AMD EPYC).", "Our DFT code, r²SCAN single point (24 atoms, 36 k-points): 43 s on 4 vCPUs (AMD EPYC).", "Our DFT code, r²SCAN single point (24 atoms, 96 k-points): 17 s on 16 vCPUs (AMD EPYC).", "Our DFT code, r²SCAN single point with band energies, 2 runs (24 atoms, 36 k-points): 35 s (bands at 37 k-points) and 36 s (bands at 27 k-points) on 16 vCPUs (AMD EPYC).", "Our DFT code, HSE06 single point with band energies (24 atoms, 36 k-points, bands at 3 k-points): 6.8 min on 32 vCPUs (AMD EPYC).", "Our DFT code, r²SCAN single point with band energies (24 atoms, 45 k-points, bands at 4 k-points): 44 s on 4 vCPUs (AMD EPYC).", "Our DFT code, r²SCAN DFPT Γ-point phonons, permittivity and Born charges with their ground state (24 atoms, 45 k-points, further k-points of its own for the field's response): 3.4 min on 16 vCPUs (AMD EPYC).", "pydefect, finite-size charge corrections, 35 runs: 2 to 3 s each on 4 vCPUs (AMD EPYC), summing to 82 s.", "Our DFT code, DD-RSH-CAM single point of a supercell, 5 runs (48 atoms, 1 k-point): from 4.3 min to 17 min (spin-polarised) on 4 vCPUs (Intel Xeon), summing to 39 min.", "Its runs, timed or not, include those on the perfect crystal, and the semilocal search for the defect's structures."]}}